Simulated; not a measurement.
{"material": "HfO2 with La on 6.25% of the cation sites and Ta on 6.25% of the cation sites, as a (001) film at -2% biaxial strain", "series": ["Fluorite oxides with 2 La on cation sites and 2 Ta on cation sites, in a cell of 32 formula units, as a (001) film at -2% strain: the host changes", "HfO2 with 2 X on cation sites and 2 Ta on cation sites, in a cell of 32 formula units, as a (001) film at -2% strain: the element X changes", "HfO2 with 2 La on cation sites and 2 Ta on cation sites, in a cell of 32 formula units, as a (001) film: the strain changes"], "method": "Plane-wave PAW DFT in our DFT code, with static nuclei, in a neutral periodic cell of 32 formula units, Hf28La2Ta2O64. Structures were searched with the learned potential PET-MAD, which also proposed the steps, and relaxed on r²SCAN+rVV10's forces at the k-point (¼, ¼, ¼). Values in r²SCAN, PBEsol and LDA are each relaxed again in that functional, on its own lattice, and HSE06's are single points on the r²SCAN+rVV10 structures. Energies, gaps and charges are taken on four k-points that include Γ, after a search for lower electronic states, which also tries spin in the main method, and in the others if the gap is narrow. A gap is between the last filled and the first empty level there, a defect's included. The smooth cutoff is centred at 570 eV, or 510 eV in HSE06. The film is a bulk cell with no surfaces, whose plane is held at this strain from the same composition's stress-free polar phase (positive is tensile). It can stretch and shear out of that plane. The polar phase's long axis is a, its polar and spacer layers alternate along b, and its polar axis is c. Space groups are those of the pure oxides. Each phase was tested for a plateau by relaxing its atoms further, towards 0.001 eV/Å, and then its cell if they moved, and any fall of over 0.5 meV per formula unit was kept. The cations are in one fixed quasi-random arrangement. Coordinations are Hoppe's effective ones, with their weighted bond lengths. The search for the tetragonal phase leans against forms in which Hf and Zr lose their eighth bond, and of two searches for a sevenfold phase, one that keeps it whole is preferred to one that half collapses. Each rival phase is clamped to the same plane, in the lowest of the orientations that fit it best. The polar phase has the film's named orientation, and is listed again in its own lowest one, which is the fair match for its rivals. Lattices are in the first one's axes. The orientations that are tried follow the pure phase's shape and symmetry, so with dopants or vacancies an untried one can lie lower. The other methods keep the main one's orientations, which needn't be their lowest, as the functionals differ in how far they favour a denser one. A phase that wasn't found may last in an orientation that fits less well. Two cells' levels are lined up by the mean electrostatic potential at their O atoms. There is no vibrational, surface or interface energy.", "known_errors": ["The checks against measurements give mean differences, for r²SCAN+rVV10 unless another method is named. Our marks were set beforehand. A value's is in brackets, and changes between compositions or stresses have to be within 50% of their size, with 80% going the right way.", "The polar phase's lattice constants, against measured ones of HfO2 with Ce, Y or Zr and of ZrO2: 0.6% off on 16 values (mark 1%). This met our marks.", "The HSE06 gap, against a film of Hf0.5Zr0.5O2: 6% too high on 1 value (mark 10%). This met our marks.", "The tetragonal phase's energy over the monoclinic's at 0 K, against the heats of that change in hot HfO2 and ZrO2: 28% too high on 2 values (mark 30%); the change is 98% off. This missed our marks.", "Whether the dopants with which one lab found a high remanent polarisation (Y, La, Sr, Ba, Nd, Sm and Er) favour polar over monoclinic HfO2, at 6.25%, more than those with a low one (Al, Ga, In, Mg, Co and Ni): 42 of 42 pairs go the right way. This met our marks. The order within either group wasn't tested.", "Which way HfO2's phases move with more Y, Sr, Ba, Mg or Ce, against experiment: 5 of 6 go the right way. This met our marks. The wrong one is Mg's.", "Other dopants weren't checked, nor the effects of vacancies or strain.", "VASP's r²SCAN+rVV10 differs by 6% on 23 energies (of 36 meV per formula unit on average).", "In undoped crystals, on 33 energies (of 47 meV per formula unit on average), the differences from the RPA are 6% for r²SCAN+rVV10, 33% for r²SCAN, 13% for PBEsol, 35% for LDA and 50% for HSE06.", "A doped cell's stress-free phases are searched twice, the second time harder. So a lower form may remain.", "Another quasi-random arrangement of the dopants changed 84 energies between phases by 24% on average, and 28 meV per formula unit at most."], "doubts": ["Some of these results are doubtful; see the notes after them."], "energy_over_the_polar_phase_meV_per_formula_unit": {"monoclinic (P2₁/c)": {"r²SCAN+rVV10": -13.0, "r²SCAN": -30.9, "PBEsol": -28.9, "LDA": -15.0, "HSE06": -36.9, "methods_agree_on_the_sign": "yes"}, "antipolar orthorhombic (Pbca)": {"r²SCAN+rVV10": -48.4, "r²SCAN": -41.9, "PBEsol": -43.6, "LDA": -47.8, "HSE06": -50.7, "methods_agree_on_the_sign": "yes"}, "tetragonal (P4₂/nmc)": {"r²SCAN+rVV10": 23.9, "r²SCAN": 15.8, "PBEsol": 19.1, "LDA": 22.9, "HSE06": 7.3, "methods_agree_on_the_sign": "yes"}, "non-polar orthorhombic (Pbcn)": {"r²SCAN+rVV10": 11.6, "r²SCAN": -26.3, "PBEsol": 13.2, "HSE06": -50.2, "methods_agree_on_the_sign": "no among these, but there is no value in LDA"}, "best-oriented polar": {"r²SCAN+rVV10": -23.0, "r²SCAN": -21.2, "PBEsol": -22.0, "LDA": -23.6, "HSE06": -32.0, "methods_agree_on_the_sign": "yes"}}, "lowest_of_these": {"r²SCAN+rVV10": "antipolar", "r²SCAN": "antipolar", "PBEsol": "antipolar", "LDA": "antipolar", "HSE06": "antipolar or Pbcn (within 2 meV)"}, "changes": {"from": "HfO2 with La on 6.25% of the cation sites and Ta on 6.25% of the cation sites, as a (001) film at 0% biaxial strain", "the monoclinic (P2₁/c) phase's energy over that of the polar phase in the film's named orientation, in meV per formula unit": {"r²SCAN+rVV10": 5.6, "r²SCAN": 1.9, "PBEsol": 5.7, "LDA": 8.4, "HSE06": 1.5, "methods_agree_on_the_sign": "too close to tell"}, "the antipolar orthorhombic (Pbca) phase's energy over that of the polar phase in the film's named orientation, in meV per formula unit": {"r²SCAN+rVV10": -31.3, "r²SCAN": -29.7, "PBEsol": -29.7, "LDA": -31.2, "HSE06": -41.6, "methods_agree_on_the_sign": "yes"}, "the tetragonal (P4₂/nmc) phase's energy over that of the polar phase in the film's named orientation, in meV per formula unit": {"r²SCAN+rVV10": -19.4, "r²SCAN": -23.0, "PBEsol": -18.7, "LDA": -16.6, "HSE06": -29.2, "methods_agree_on_the_sign": "yes", "note": "In the other case the tetragonal cell has lost many of its eighth bonds."}, "the best-oriented polar phase's energy over that of the polar phase in the film's named orientation, in meV per formula unit": {"r²SCAN+rVV10": -23.0, "r²SCAN": -21.2, "PBEsol": -22.0, "LDA": -23.6, "HSE06": -32.0, "methods_agree_on_the_sign": "yes"}, "the polar phase's gap, in eV": {"r²SCAN+rVV10": -0.01, "r²SCAN": -0.02, "PBEsol": -0.02, "LDA": -0.02, "HSE06": 0.0, "methods_agree_on_the_sign": "too close to tell"}, "the polar phase's last filled and first empty levels, in eV": {"HSE06": [0.07, 0.07]}}, "phases": {"polar orthorhombic (Pca2₁)": {"search": "PET-MAD relaxed 17 starts, of which 17 kept this phase, and r²SCAN+rVV10 refined 1.", "r²SCAN+rVV10": {"a_b_c_A": [5.15, 4.957, 5.152], "angles_deg": [89.4, 89.7, 90.0], "volume_per_cation_site_A3": 32.88, "by_element": {"La": {"coordination": 6.8, "bond_A": 2.347, "bader_charge_e": 2.14}, "Hf": {"coordination": 6.7, "bond_A": 2.118, "bader_charge_e": 2.72}, "Ta": {"coordination": 6.6, "bond_A": 2.036, "bader_charge_e": 3.04}, "O": {"coordination": 3.3, "bond_A": 2.115, "bader_charge_e": -1.35}}, "mean_anion_shifts_from_fluorite_A": {"tetragonal_along_a": 0.336, "polar_along_c": 0.293, "antipolar_along_c": 0.291}, "mean_stress_in_the_plane_GPa": -9.8, "rms_shift_from_the_pure_phase_A": 0.12}, "r²SCAN": {"a_b_c_A": [5.168, 4.968, 5.165], "angles_deg": [89.4, 89.7, 90.0]}, "PBEsol": {"a_b_c_A": [5.146, 4.955, 5.152], "angles_deg": [89.4, 89.7, 90.0]}, "LDA": {"a_b_c_A": [5.099, 4.917, 5.111], "angles_deg": [89.3, 89.7, 90.0]}, "gap_eV": {"r²SCAN+rVV10": 4.15, "r²SCAN": 4.16, "PBEsol": 3.65, "LDA": 3.64, "HSE06": 5.31}}, "monoclinic (P2₁/c)": {"search": "PET-MAD relaxed 20 starts, of which 20 kept this phase, and r²SCAN+rVV10 refined 4.", "r²SCAN+rVV10": {"a_b_c_A": [5.15, 4.957, 5.377], "angles_deg": [97.7, 89.9, 90.0], "volume_per_cation_site_A3": 34.0, "by_element": {"La": {"coordination": 6.5, "bond_A": 2.323, "bader_charge_e": 2.13}, "Hf": {"coordination": 6.6, "bond_A": 2.109, "bader_charge_e": 2.71}, "Ta": {"coordination": 6.3, "bond_A": 2.024, "bader_charge_e": 3.03}, "O": {"coordination": 3.3, "bond_A": 2.109, "bader_charge_e": -1.35}}, "mean_stress_in_the_plane_GPa": -9.6}, "r²SCAN": {"a_b_c_A": [5.168, 4.968, 5.418], "angles_deg": [97.8, 89.9, 90.0]}, "PBEsol": {"a_b_c_A": [5.146, 4.955, 5.392], "angles_deg": [98.1, 89.9, 90.0]}, "LDA": {"a_b_c_A": [5.099, 4.917, 5.316], "angles_deg": [98.0, 89.9, 90.0]}, "gap_eV": {"r²SCAN+rVV10": 4.09, "r²SCAN": 4.11, "PBEsol": 3.56, "LDA": 3.51, "HSE06": 5.22}, "last_filled_and_first_empty_levels'_shifts_from_the_polar_phase_eV": {"HSE06": [-0.04, -0.13]}}, "antipolar orthorhombic (Pbca)": {"search": "PET-MAD relaxed 19 starts, of which 19 kept this phase, and r²SCAN+rVV10 refined 1.", "r²SCAN+rVV10": {"a_b_c_A": [5.15, 4.957, 5.247], "angles_deg": [89.9, 90.1, 90.0], "volume_per_cation_site_A3": 33.49, "by_element": {"La": {"coordination": 6.9, "bond_A": 2.37, "bader_charge_e": 2.15}, "Hf": {"coordination": 6.8, "bond_A": 2.136, "bader_charge_e": 2.73}, "Ta": {"coordination": 6.7, "bond_A": 2.052, "bader_charge_e": 3.04}, "O": {"coordination": 3.3, "bond_A": 2.132, "bader_charge_e": -1.35}}, "mean_stress_in_the_plane_GPa": -0.1}, "r²SCAN": {"a_b_c_A": [5.168, 4.968, 5.258], "angles_deg": [89.9, 90.1, 90.0]}, "PBEsol": {"a_b_c_A": [5.146, 4.955, 5.244], "angles_deg": [89.9, 90.1, 90.0]}, "LDA": {"a_b_c_A": [5.099, 4.917, 5.202], "angles_deg": [89.8, 90.1, 90.0]}, "gap_eV": {"r²SCAN+rVV10": 4.03, "r²SCAN": 4.03, "PBEsol": 3.55, "LDA": 3.52, "HSE06": 5.18}, "last_filled_and_first_empty_levels'_shifts_from_the_polar_phase_eV": {"HSE06": [-0.06, -0.19]}}, "tetragonal (P4₂/nmc)": {"search": "PET-MAD relaxed 26 starts, of which 26 kept this phase, and r²SCAN+rVV10 refined 4.", "r²SCAN+rVV10": {"a_b_c_A": [5.15, 4.957, 5.295], "angles_deg": [93.3, 89.2, 90.0], "volume_per_cation_site_A3": 33.74, "by_element": {"La": {"coordination": 7.7, "bond_A": 2.402, "bader_charge_e": 2.16}, "Hf": {"coordination": 6.3, "bond_A": 2.114, "bader_charge_e": 2.73}, "Ta": {"coordination": 5.2, "bond_A": 1.958, "bader_charge_e": 3.0}, "O": {"coordination": 3.1, "bond_A": 2.112, "bader_charge_e": -1.35}}, "mean_stress_in_the_plane_GPa": -5.3, "rms_shift_from_the_pure_phase_A": 0.27, "share_of_Hf_and_Zr_with_eight_bonds_of_those_that_vacancies_allow": 0.32}, "r²SCAN": {"a_b_c_A": [5.168, 4.968, 5.355], "angles_deg": [93.2, 88.3, 90.0]}, "PBEsol": {"a_b_c_A": [5.146, 4.955, 5.297], "angles_deg": [93.9, 88.8, 90.0]}, "LDA": {"a_b_c_A": [5.099, 4.917, 5.214], "angles_deg": [93.0, 89.4, 90.0]}, "gap_eV": {"r²SCAN+rVV10": 4.4, "r²SCAN": 4.45, "PBEsol": 3.92, "LDA": 3.9, "HSE06": 5.56}, "last_filled_and_first_empty_levels'_shifts_from_the_polar_phase_eV": {"HSE06": [-0.2, 0.05]}}, "non-polar orthorhombic (Pbcn)": {"search": "PET-MAD relaxed 17 starts, of which 17 kept this phase, and r²SCAN+rVV10 refined 1.", "r²SCAN+rVV10": {"a_b_c_A": [5.15, 4.957, 5.671], "angles_deg": [90.1, 89.2, 90.0], "volume_per_cation_site_A3": 36.19, "by_element": {"La": {"coordination": 6.4, "bond_A": 2.379, "bader_charge_e": 2.17}, "Hf": {"coordination": 5.8, "bond_A": 2.081, "bader_charge_e": 2.73}, "Ta": {"coordination": 5.6, "bond_A": 1.986, "bader_charge_e": 3.04}, "O": {"coordination": 2.8, "bond_A": 2.079, "bader_charge_e": -1.36}}, "mean_stress_in_the_plane_GPa": -2.0}, "r²SCAN": {"a_b_c_A": [5.168, 4.968, 5.747], "angles_deg": [90.1, 89.8, 90.0]}, "PBEsol": {"a_b_c_A": [5.146, 4.955, 5.674], "angles_deg": [90.1, 89.0, 90.0]}, "gap_eV": {"r²SCAN+rVV10": 4.63, "r²SCAN": 4.68, "PBEsol": 4.12, "HSE06": 5.78}, "last_filled_and_first_empty_levels'_shifts_from_the_polar_phase_eV": {"HSE06": [-0.33, 0.15]}}, "best-oriented polar": {"search": "PET-MAD relaxed 18 starts, of which 18 kept this phase, and r²SCAN+rVV10 refined 2.", "r²SCAN+rVV10": {"a_b_c_A": [5.15, 4.957, 5.277], "angles_deg": [89.9, 89.8, 90.0], "volume_per_cation_site_A3": 33.68, "by_element": {"La": {"coordination": 6.8, "bond_A": 2.362, "bader_charge_e": 2.14}, "Hf": {"coordination": 6.7, "bond_A": 2.131, "bader_charge_e": 2.73}, "Ta": {"coordination": 6.5, "bond_A": 2.043, "bader_charge_e": 3.03}, "O": {"coordination": 3.3, "bond_A": 2.128, "bader_charge_e": -1.35}}, "mean_stress_in_the_plane_GPa": -1.1}, "r²SCAN": {"a_b_c_A": [5.168, 4.968, 5.294], "angles_deg": [89.9, 89.8, 90.0]}, "PBEsol": {"a_b_c_A": [5.146, 4.955, 5.272], "angles_deg": [89.9, 89.7, 90.0]}, "LDA": {"a_b_c_A": [5.099, 4.917, 5.225], "angles_deg": [89.9, 89.7, 90.0]}, "gap_eV": {"r²SCAN+rVV10": 4.13, "r²SCAN": 4.16, "PBEsol": 3.64, "LDA": 3.62, "HSE06": 5.28}, "last_filled_and_first_empty_levels'_shifts_from_the_polar_phase_eV": {"HSE06": [-0.05, -0.07]}}}, "r²SCAN+rVV10_structure_of_the_polar_phase": {"cell_A": [[10.3, 0.0, 0.0], [0.0, 9.914, 0.0], [0.048, 0.11, 10.304]], "fractional_positions": {"La": "0.0070 0.0007 0.0051; 0.5082 0.4994 0.5031", "Hf": "0.0170 0.0086 0.5003; 0.9850 0.2448 0.2537; 0.9842 0.2420 0.7487; 0.0156 0.5106 0.9995; 0.0181 0.5089 0.4997; 0.9819 0.7389 0.2541; 0.9817 0.7379 0.7439; 0.2366 0.0111 0.2506; 0.2332 0.0124 0.7490; 0.2644 0.2401 0.9976; 0.2659 0.2358 0.4963; 0.2338 0.5098 0.7529; 0.2707 0.7410 0.9972; 0.2656 0.7459 0.5024; 0.5183 0.0103 0.0008; 0.5165 0.0096 0.4982; 0.4855 0.2384 0.2466; 0.4826 0.2373 0.7530; 0.5168 0.5080 0.9999; 0.4849 0.7425 0.2489; 0.7348 0.0116 0.2513; 0.7358 0.0107 0.7507; 0.7668 0.2469 0.0028; 0.7704 0.2387 0.5002; 0.7340 0.5127 0.2483; 0.7355 0.5095 0.7518; 0.7657 0.7384 0.9966; 0.7658 0.7411 0.4992", "Ta": "0.2331 0.5121 0.2470; 0.4847 0.7442 0.7507", "O": "0.1364 0.1584 0.1346; 0.1219 0.1468 0.3767; 0.1293 0.1475 0.6235; 0.1301 0.1588 0.8672; 0.0690 0.4225 0.1904; 0.1925 0.4157 0.4229; 0.0695 0.4129 0.6812; 0.1878 0.4174 0.9362; 0.1369 0.6479 0.1277; 0.1183 0.6459 0.3746; 0.1333 0.6449 0.6234; 0.1190 0.6466 0.8743; 0.0734 0.9088 0.2101; 0.1896 0.9158 0.4405; 0.0689 0.9095 0.6804; 0.1975 0.9053 0.9208; 0.3814 0.1105 0.1228; 0.3719 0.0897 0.3734; 0.3805 0.1049 0.6236; 0.3710 0.1015 0.8753; 0.3134 0.3513 0.1855; 0.4307 0.3144 0.4197; 0.3230 0.3481 0.6691; 0.4327 0.3382 0.9339; 0.3791 0.6000 0.1270; 0.3533 0.6152 0.3635; 0.3780 0.6202 0.6413; 0.3733 0.6064 0.8760; 0.3229 0.8455 0.1702; 0.4398 0.8331 0.4351; 0.3246 0.8439 0.6845; 0.4445 0.8356 0.9241; 0.6313 0.1473 0.1238; 0.6203 0.1451 0.3727; 0.6308 0.1455 0.6250; 0.6161 0.1485 0.8772; 0.5656 0.4119 0.1817; 0.6978 0.4030 0.4189; 0.5710 0.4093 0.7101; 0.6883 0.4195 0.9406; 0.6275 0.6484 0.1220; 0.6289 0.6581 0.3674; 0.6307 0.6591 0.6365; 0.6169 0.6516 0.8732; 0.5684 0.9137 0.1831; 0.6867 0.9158 0.4361; 0.5630 0.9091 0.6891; 0.6888 0.9162 0.9344; 0.8722 0.1191 0.1384; 0.8720 0.1037 0.3780; 0.8837 0.1025 0.6261; 0.8576 0.1196 0.8675; 0.8245 0.3512 0.1769; 0.9442 0.3349 0.4362; 0.8183 0.3420 0.6768; 0.9412 0.3377 0.9341; 0.8826 0.6100 0.1227; 0.8714 0.6010 0.3745; 0.8799 0.6031 0.6213; 0.8699 0.5927 0.8736; 0.8238 0.8478 0.1700; 0.9344 0.8364 0.4328; 0.8160 0.8421 0.6767; 0.9256 0.8212 0.9124"}}, "notes_on_the_results": {"doubts": ["The cell that is listed as tetragonal is so only on average. It has distorted with the cell's own period, and only 32% of the Hf and Zr that could have eight bonds keep them. An undistorted tetragonal phase would lie higher.", "In LDA, the Pbcn phase relaxed to a structure nearer to the polar phase. It ended 0.31 Å rms from the pure polar phase, with 8 atoms over 0.7 Å from its sites, and 32% of the way to the monoclinic phase."]}, "run_times": ["one phase's search with PET-MAD, and its r²SCAN+rVV10 relaxations in our DFT code, 10 runs (96 atoms): 194 to 869 s each on 8 vCPUs (AMD EPYC).", "tighter r²SCAN+rVV10 relaxations of the phases in our DFT code, 7 runs (96 atoms): 65 to 111 s each on 8 vCPUs (AMD EPYC 9755, Intel Xeon, Intel Xeon 6975P-C).", "one phase's r²SCAN+rVV10 relaxations in our DFT code as a clamped film, with starts and steps from PET-MAD, 6 runs (96 atoms): 175 to 582 s each on 8 vCPUs (AMD EPYC 9755, Intel Xeon).", "r²SCAN+rVV10 single points in our DFT code, with a search for lower electronic states and Bader charges (96 atoms): 2,944 s on 8 vCPUs (AMD EPYC 9755).", "the phases, bands and saddle relaxed again in r²SCAN, in our DFT code, with steps from PET-MAD (96 atoms): 2,047 s on 8 vCPUs (AMD EPYC 9755).", "tighter r²SCAN relaxations of the phases in our DFT code (96 atoms): 430 s on 8 vCPUs (AMD EPYC 9755).", "r²SCAN single points in our DFT code, with a search for lower electronic states (96 atoms): 1,073 s on 8 vCPUs (AMD EPYC 9755).", "the phases, bands and saddle relaxed again in PBEsol, in our DFT code, with steps from PET-MAD (96 atoms): 1,516 s on 8 vCPUs (AMD EPYC 9755).", "tighter PBEsol relaxations of the phases in our DFT code (96 atoms): 349 s on 8 vCPUs (AMD EPYC 9755).", "PBEsol single points in our DFT code, with a search for lower electronic states (96 atoms): 311 s on 8 vCPUs (AMD EPYC 9755).", "the phases, bands and saddle relaxed again in LDA, in our DFT code, with steps from PET-MAD (96 atoms): 2,287 s on 8 vCPUs (AMD EPYC 9755).", "tighter LDA relaxations of the phases in our DFT code (96 atoms): 248 s on 8 vCPUs (AMD EPYC 9755).", "LDA single points in our DFT code, with a search for lower electronic states (96 atoms): 292 s on 8 vCPUs (AMD EPYC 9755).", "HSE06 single points in our DFT code, with a search for lower electronic states (96 atoms): 95 s on one H100."]}